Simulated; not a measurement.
{"formula": "NdMnO3", "space_group": "Pnma", "property": "effective masses", "method": {"name": "r²SCAN+U without spin–orbit coupling or phonons, as the bare bands' conductivity masses, averaged over each edge's carriers at 300 K", "program": "Our DFT code and BoltzTraP2 26.3.1", "known_error": "We have no test on magnets, whose masses depend strongly on the functional and the U."}, "notes": ["A carrier's mass is the harmonic mean over directions.", "The distance to the next band is the least at one k-point, among the states within 0.1 eV of the edge.", "A density-of-states mass is that of one band with both spins which would hold as many carriers.", "Real 4f levels, which are left out, can lie within the gap, and then take the place of a band edge.", "The moments are held in their order, which a real crystal may have lost at 300 K. Another order, even of nearly the same energy, can halve or double a heavy mass.", "These masses can depend strongly on the U, and with the same U two codes differed by a quarter in one of our tests. Real carriers in such a crystal may hop as small polarons, which are left out.", "Coordinates of k are in the reciprocal axes of the conventional cell.", "The remaining notes are on the crystal's structure and ground state.", "Nd is calculated as trivalent, with its 4f electrons held in the core, so their moment and levels are left out. Its PAW file is pslibrary's, regenerated with an added f projector that was set by agreement with VASP.", "In our tests on oxides, the gap in r²SCAN with a U missed measured ones by 0.5 eV on average, and was about as often too wide as too narrow.", "r²SCAN+U can choose the wrong magnetic order, or give one to a crystal that really has none."], "caution": "Some of these results are doubtful; see the notes after them.", "structure": {"cell": {"a": 5.852, "b": 7.594, "c": 5.436}, "sites": [["Nd", "4c", 0.071, 0.25, 0.4854], ["Mn", "4a", 0, 0, 0], ["O", "4c", 0.4769, 0.25, 0.5907], ["O", "8d", 0.1838, 0.5456, 0.7145]], "relaxed_in": "r²SCAN+U (U = 1.7 eV on Mn)", "starting_structure": "a measured one from the Crystallography Open Database"}, "values": {"electron_mass_mₑ": 1.1, "electron_masses_by_direction_mₑ": {"along b": 0.47, "along a": 3.3, "along c": 3.8}, "electron_density_of_states_mass_mₑ": 1.3, "effective_density_of_conduction_states_at_300_K_per_cm3": 3.8e+19, "conduction_bottom_at": "Γ", "distance_to_the_next_conduction_band_of_its_spin_eV": 1.05, "distance_to_the_conduction_bottom_of_the_other_spin_eV": 2.07, "hole_mass_mₑ": 2.3, "hole_masses_by_direction_mₑ": {"along b": 2.0, "along a": 2.4, "along c": 2.8}, "hole_density_of_states_mass_mₑ": 2.6, "effective_density_of_valence_states_at_300_K_per_cm3": 1.1e+20, "valence_top_at": "near k = (0, 0, 0.21)", "distance_to_the_next_valence_band_of_its_spin_eV": 0.59, "distance_to_the_valence_top_of_the_other_spin_eV": 1.8}, "ground_state": {"method": "r²SCAN+U", "program": "our DFT code", "energy_above_hull_meV_per_atom": 0, "magnetic_order_without_4f_moments": "ferromagnetic"}, "notes_on_the_results": {"notes": ["The gap of these bands, 0.18 eV, is well under HSE06's, 1.51, but HSE06 can overstate the gaps of such compounds, so either may be the nearer.", "The real crystal may be a metal, without these band edges.", "The remaining notes are on the crystal's structure and ground state.", "The gap depends on the magnetic order: on the k-points of the final runs in r²SCAN+U, an order with opposed spins at +5.6 meV per Mn has a gap about 1.1 eV wider than the given order's."]}, "run_times": {"this_property": ["Our DFT code, r²SCAN+U single point with band energies, 7 runs (20 atoms, 160 k-points, spin-polarised): from 12 s (bands at 2 k-points) to 43 s (bands at 320 k-points) on 16 vCPUs (AMD EPYC), summing to 3.3 min.", "BoltzTraP2, band interpolation and Boltzmann transport (20 atoms, 6 bands, 561 irreducible k-points): 24 s on 4 vCPUs (AMD EPYC).", "Together these used 55 vCPU-minutes."]}}